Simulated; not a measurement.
{"formula": "FeIr5Al6", "space_group": "Cmmm", "property": "electric field gradients and quadrupole couplings", "method": {"name": "r²SCAN", "program": "dft", "known_error": "In our tests on 74 crystals, 83 quadrupole couplings of various elements lay typically 10% from the measured ones, and within 25% four times in five, though small ones can be far off."}, "notes": ["Spin–orbit coupling is left out, which can move the gradients at and beside Ir. In our tests it moved some heavy elements' by next to nothing, and Bi's in Bi₂Se₃ by over half."], "caution": "Some of these results are doubtful; see the notes after them.", "structure": {"cell": {"a": 4.198, "b": 12.598, "c": 5.936}, "sites": [["Fe", "2a", 0, 0, 0], ["Ir", "2d", 0, 0, 0.5], ["Ir", "4i", 0, 0.3335, 0], ["Ir", "4j", 0, 0.3322, 0.5], ["Al", "4l", 0, 0.5, 0.2411], ["Al", "8n", 0, 0.1626, 0.2447]], "relaxed_in": "r²SCAN", "starting_structure": "a calculated one from the Alexandria database"}, "values": {"sites": null}, "ground_state": {"method": "r²SCAN", "program": "dft", "energy_above_hull_meV_per_atom": 0, "magnetic_order": "none"}, "notes_on_the_results": {"notes": ["The gradients are for atoms at rest. Vzz is the tensor's principal value of largest size, in 10²¹ V/m², and η its asymmetry. C_Q is the size of eQVzz/h, for ¹⁹¹Ir, which has spin 3/2 and Q = +816 mb (Stone, IAEA, INDC(NDS)-0833, 2021). A site's number counts its element's sites in the structure's order. None is given as a value, since a gradient at Ir didn't settle.", "At Ir1, Vzz = −10.0 along c and η = 0.05, so ¹⁹¹Ir has C_Q = 197 MHz and its NQR line at 98.7 MHz. A coarser mesh of k-points changes it by 5%.", "At Ir2, Vzz = +5.48 along c and η = 0.11, so ¹⁹¹Ir has C_Q = 108 MHz and its NQR line at 54.2 MHz. A coarser mesh of k-points changes it by 9%.", "The gradient at Ir3 didn't settle, since its Vzz of about +0.34 changes by 0.71 on a coarser mesh of k-points.", "By Löwdin's projections, Ir1's d orbitals hold 8.20 electrons, and dxy + dx²−y² − (dxz + dyz)/2 − dz² is −0.01, with z along the axis of Vzz; Ir2's d orbitals hold 8.20 electrons, and dxy + dx²−y² − (dxz + dyz)/2 − dz² is +0.01, with z along the axis of Vzz. These counts move charge from anions to cations, so they compare only between sites with like neighbours, and to about 0.03 electron. A positive imbalance makes Vzz more positive, but uneven p orbitals, which aren't counted, often outweigh it.", "Vzz at other sites: Fe −0.84, Al1 −0.25, Al2 +0.33.", "At another element's site that isn't called unsure, a coarser mesh of k-points may change the gradient by up to a quarter, or by 0.04 × 10²¹ V/m² where it is small."]}, "run_times": {"this_property": ["r²SCAN single point with electric field gradients (12 atoms, 1,200 k-points, 800 eV cutoff): 71 s on 16 vCPUs (AMD EPYC).", "r²SCAN single point with electric field gradients (12 atoms, 540 k-points, 800 eV cutoff): 2.2 min on 4 vCPUs (AMD EPYC).", "r²SCAN single point (12 atoms, 540 k-points): 33 s on 4 vCPUs (AMD EPYC).", "Together these used 30 vCPU-minutes."]}}